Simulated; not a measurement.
{"material": "amorphous SiO₂/largely crystalline HfO₂ with an oxide layer of 75% Po and 25% La", "family": "dipole layers between amorphous silica and largely crystalline hafnia", "design": {"dopant": "La", "codopant": "Po", "share": 75}, "added_cations_1e14_per_cm2": {"La": 1.81, "Po": 5.44}, "method": "Learned potentials made this structure. NEP89 quenched the two films, and PET-MAD relaxed them, and then, with every mass set to 25 u, melted the middle of the stack at 5000 K, held it at 3200 K for 4.5 ps, cooled it to 1400 K in 9 ps and then to 100 K, and relaxed it. r²SCAN at 500 eV (PAW, Γ point, dipole correction) then relaxed it for up to 12 steps, towards 0.12 eV/Å. Atoms tagged 0 stayed where the potentials put them, and those tagged 2 moved as one body. The undoped stacks' and crystalline oxides' values were calculated beforehand in the DFT code, with the same PAW files. A threshold shift is the vacuum step of a blank, which is the same stack with a layer of HfO₂, less this stack's.", "check_against_measurements": "This method missed its check: for six elements, differences between mean shifts were 0.32 V off, where 0.25 was allowed and predicting no change gives 0.44. That supports a large change's direction, and not its size. The other quantities are unchecked. No measured shift was compared for Po.", "limits": "There is no silicon channel, gate metal or fixed charge, and the layer was put at the interface by hand. The potentials have no explicit long-range electrostatics. PET-MAD's energies favour large dipoles more than r²SCAN's do, so it probably exaggerates differences between layers. The slab's free faces can set its gap. The melt's height is fixed by an assumed volume for each oxide, which the added thickness mostly repeats.", "note": "This is one small glass. Its step scatters from glass to glass by 0.6 to 1.2 V, depending on the layer, so only the mean of many is a prediction. A state's shares are as the DFT code divides it among the atoms, and another division would give other shares.", "zero_of_the_shifts": "The blank only adds HfO₂ to HfO₂, which should shift nothing, yet its vacuum step lies 0.26 ± 0.05 V from that of the stack with no layer, for an unknown cause. So the zero of these shifts is unsure by about that much, and those from the blank were mostly more negative than the measured ones.", "threshold_shift_of_all_cells_V": {"mean": -0.697, "standard_error": 0.066, "cells": 127, "mean_from_the_stack_with_no_layer": -0.438}, "r2SCAN": {"vacuum_step_hafnia_less_silica_eV": -1.286, "slab_gap_eV": 3.221, "highest_filled_state_shares": {"O": 0.95, "Si": 0.05, "Hf": 0.0, "La": 0.0, "Po": 0.0}, "lowest_empty_state_shares": {"O": 0.47, "Si": 0.03, "Hf": 0.01, "La": 0.0, "Po": 0.49}, "threshold_shift_V": -0.131, "largest_force_left_eV_per_angstrom": 0.046, "dopants": {"La": {"effective_coordination_number": 5.24, "oxygen_bond_angstrom": 2.445, "share_of_its_oxygens_on_Si": 0.45, "share_of_its_oxygens_on_Hf": 0.55}, "Po": {"effective_coordination_number": 3.79, "oxygen_bond_angstrom": 2.082, "share_of_its_oxygens_on_Si": 0.5, "share_of_its_oxygens_on_Hf": 0.4}}, "Si_O_Si_bridges": 41, "oxygens_on_one_Si": 15, "O_O_bonds": 0}, "structure_from_the_learned_potentials": {"cell_angstrom": [10.5, 10.5, 30.0], "elements": "O O O O O O Si O O O O O Si Si O O Si O O Si O O Si Si O O O Si O Si Si O O O O O Si O O O Si O O Si Si Si O Si Si Si Si Si O O Si Si O O O O O Si O O Si O O O O O O O Hf O Hf Hf O Hf Hf Hf O Hf O O O O O O O Hf Hf O Hf Hf O O O O Hf O O O Hf O O O O Hf O O O O O Hf O O O Hf Hf Hf O Hf O O O Hf Hf O O O O O O O O O O Hf Hf O O O Hf O La O Po O O O Po O O O Po O O O O Po O O O O Po Po La", "tags": "11011101000011110100001111110101011001101010001011111001111110011000000121112121222212212121211121221121211211122111211112222122112212222121112211111111111111111111111", "positions_angstrom": [[7.731, 2.579, 9.203], [4.641, 10.174, 10.663], [5.738, 10.232, 6.459], [0.804, 6.479, 14.66], [10.378, 0.462, 15.357], [0.859, 2.54, 11.896], [6.43, 6.566, 7.687], [5.659, 0.785, 13.039], [1.25, 0.537, 7.572], [0.655, 1.933, 5.452], [3.642, 8.702, 6.897], [6.142, 5.999, 9.209], [4.672, 3.508, 11.167], [4.781, 6.245, 10.077], [10.04, 1.342, 9.284], [6.446, 9.024, 12.133], [0.728, 7.141, 8.088], [2.326, 1.936, 9.428], [9.621, 7.134, 5.542], [8.644, 1.46, 8.426], [10.139, 5.967, 7.846], [3.02, 0.403, 5.779], [10.068, 7.162, 13.891], [6.808, 0.673, 14.226], [10.363, 7.358, 12.303], [6.24, 10.024, 15.191], [10.469, 4.371, 10.237], [1.757, 5.3, 15.289], [0.461, 9.756, 5.346], [5.895, 10.492, 11.592], [0.999, 1.764, 8.609], [4.141, 4.76, 10.258], [2.16, 6.698, 7.436], [0.775, 7.19, 9.729], [6.891, 2.172, 14.909], [4.944, 6.432, 6.973], [1.363, 0.512, 5.956], [7.071, 0.853, 10.926], [7.291, 4.704, 16.122], [7.773, 0.113, 8.2], [3.552, 0.842, 9.922], [8.379, 9.39, 6.03], [4.49, 2.096, 10.466], [7.14, 9.61, 7.087], [4.124, 10.233, 6.836], [3.674, 7.267, 7.608], [8.708, 6.467, 14.447], [10.28, 2.947, 6.436], [9.801, 10.337, 13.977], [3.56, 7.116, 16.512], [1.53, 1.095, 12.267], [7.397, 2.428, 10.774], [1.685, 0.343, 17.2], [0.056, 8.493, 7.493], [9.87, 8.713, 6.04], [3.167, 3.024, 13.921], [0.324, 0.125, 12.77], [8.744, 2.664, 11.647], [4.018, 8.528, 15.847], [4.924, 6.628, 17.302], [2.495, 1.525, 13.552], [9.252, 5.818, 6.489], [8.962, 2.128, 6.974], [5.089, 6.663, 11.606], [10.125, 3.497, 11.59], [9.746, 4.379, 5.846], [3.961, 7.389, 9.203], [6.796, 8.162, 7.75], [7.65, 5.815, 6.895], [4.055, 0.388, 8.33], [0.745, 3.134, 7.752], [2.403, 0.345, 11.166], [5.144, 6.687, 23.123], [8.654, 4.255, 20.823], [5.07, 0.488, 19.332], [8.588, 5.626, 19.357], [5.143, 2.803, 24.597], [6.923, 8.37, 20.477], [3.393, 4.099, 24.227], [1.739, 0.411, 19.365], [1.644, 2.804, 24.599], [6.895, 9.35, 24.224], [10.394, 0.32, 22.838], [6.894, 2.85, 22.642], [1.42, 4.222, 20.256], [5.146, 8.055, 24.594], [5.143, 10.496, 24.649], [8.732, 9.465, 20.404], [3.392, 2.848, 22.642], [1.818, 5.879, 18.946], [3.394, 9.35, 24.224], [8.594, 1.682, 20.925], [6.891, 4.099, 24.226], [10.292, 2.945, 20.479], [3.448, 9.751, 19.003], [9.757, 4.014, 18.535], [3.394, 0.322, 22.835], [0.466, 9.296, 18.835], [8.642, 6.686, 23.125], [10.397, 8.1, 22.638], [6.686, 9.69, 18.814], [1.654, 9.529, 20.906], [10.394, 9.347, 24.226], [5.196, 9.497, 20.837], [3.395, 5.572, 22.837], [10.328, 6.668, 19.006], [5.145, 1.73, 21.0], [1.643, 6.686, 23.122], [1.569, 1.772, 20.994], [10.372, 1.45, 19.006], [5.211, 0.971, 17.273], [8.644, 8.055, 24.595], [8.643, 10.496, 24.654], [6.832, 3.128, 20.59], [6.127, 7.054, 14.36], [3.237, 5.988, 15.359], [10.395, 2.847, 22.645], [8.449, 0.425, 18.988], [10.455, 8.19, 20.493], [3.286, 3.234, 20.451], [3.326, 1.776, 19.109], [5.145, 1.436, 23.124], [3.395, 8.099, 22.64], [1.643, 5.245, 24.65], [5.143, 5.246, 24.651], [5.155, 5.755, 19.266], [1.644, 1.436, 23.126], [8.645, 2.805, 24.599], [5.38, 6.932, 20.962], [7.068, 7.014, 18.89], [8.64, 5.245, 24.653], [6.892, 5.572, 22.837], [1.573, 6.928, 20.928], [6.897, 8.1, 22.639], [1.643, 8.054, 24.593], [6.896, 0.324, 22.836], [1.645, 10.495, 24.652], [3.407, 8.473, 20.62], [10.393, 4.1, 24.228], [1.943, 4.06, 14.251], [3.471, 6.961, 19.395], [8.644, 6.957, 20.98], [8.646, 1.437, 23.127], [10.391, 5.572, 22.839], [3.655, 0.431, 15.779], [6.816, 1.754, 19.091], [0.308, 9.329, 16.754], [5.09, 4.25, 20.754], [8.849, 9.665, 17.337], [3.987, 3.594, 12.634], [9.712, 6.248, 10.713], [8.295, 0.317, 13.654], [9.658, 3.653, 15.042], [6.85, 4.46, 18.929], [6.484, 2.77, 16.911], [3.48, 4.57, 18.831], [9.752, 4.818, 12.518], [8.398, 1.984, 17.195], [6.326, 3.537, 11.319], [8.006, 4.536, 14.253], [4.026, 2.666, 15.22], [2.147, 7.19, 17.316], [1.199, 4.751, 16.746], [9.826, 8.72, 14.358], [10.334, 2.922, 16.866], [4.963, 7.999, 13.142], [6.629, 8.182, 16.557]]}, "structure_after_r2SCAN": {"cell_angstrom": [10.5, 10.5, 30.0], "elements": "O O O O O O Si O O O O O Si Si O O Si O O Si O O Si Si O O O Si O Si Si O O O O O Si O O O Si O O Si Si Si O Si Si Si Si Si O O Si Si O O O O O Si O O Si O O O O O O O Hf O Hf Hf O Hf Hf Hf O Hf O O O O O O O Hf Hf O Hf Hf O O O O Hf O O O Hf O O O O Hf O O O O O Hf O O O Hf Hf Hf O Hf O O O Hf Hf O O O O O O O O O O Hf Hf O O O Hf O La O Po O O O Po O O O Po O O O O Po O O O O Po Po La", "tags": "11011101000011110100001111110101011001101010001011111001111110011000000121112121222212212121211121221121211211122111211112222122112212222121112211111111111111111111111", "positions_angstrom": [[7.762, 2.61, 9.189], [4.722, 10.251, 10.668], [5.738, 10.232, 6.459], [1.002, 6.637, 14.542], [10.449, 0.642, 15.327], [0.941, 2.685, 11.907], [6.43, 6.566, 7.687], [5.73, 0.858, 13.043], [1.25, 0.537, 7.572], [0.655, 1.933, 5.452], [3.642, 8.702, 6.897], [6.142, 5.999, 9.209], [4.736, 3.556, 11.142], [4.798, 6.276, 10.084], [10.044, 1.334, 9.279], [6.536, 9.091, 12.14], [0.728, 7.141, 8.088], [2.331, 1.936, 9.417], [9.621, 7.134, 5.542], [8.644, 1.46, 8.426], [10.139, 5.967, 7.846], [3.02, 0.403, 5.779], [10.209, 7.318, 13.866], [6.905, 0.807, 14.215], [10.363, 7.482, 12.259], [6.389, 10.146, 15.195], [10.51, 4.488, 10.236], [1.898, 5.448, 15.242], [0.461, 9.756, 5.346], [5.972, 10.554, 11.604], [0.999, 1.764, 8.609], [4.142, 4.808, 10.28], [2.16, 6.698, 7.436], [0.786, 7.233, 9.721], [6.968, 2.309, 14.872], [4.944, 6.432, 6.973], [1.363, 0.512, 5.956], [7.157, 0.92, 10.954], [7.335, 4.933, 16.144], [7.773, 0.113, 8.2], [3.606, 0.892, 9.918], [8.379, 9.39, 6.03], [4.541, 2.176, 10.391], [7.14, 9.61, 7.087], [4.124, 10.233, 6.836], [3.674, 7.267, 7.608], [8.894, 6.66, 14.57], [10.28, 2.947, 6.436], [9.89, 10.496, 13.955], [3.691, 7.292, 16.384], [1.614, 1.241, 12.277], [7.471, 2.494, 10.77], [1.785, 0.527, 17.121], [0.056, 8.493, 7.493], [9.87, 8.713, 6.04], [3.27, 3.131, 13.926], [0.401, 0.272, 12.74], [8.822, 2.77, 11.62], [4.09, 8.655, 15.591], [5.044, 6.896, 17.227], [2.561, 1.647, 13.584], [9.252, 5.818, 6.489], [8.962, 2.128, 6.974], [5.18, 6.722, 11.587], [10.188, 3.63, 11.604], [9.746, 4.379, 5.846], [3.961, 7.389, 9.203], [6.796, 8.162, 7.75], [7.65, 5.815, 6.895], [4.055, 0.388, 8.33], [0.745, 3.134, 7.752], [2.51, 0.456, 11.221], [5.244, 6.912, 23.037], [8.76, 4.466, 20.744], [5.175, 0.679, 19.283], [8.693, 5.822, 19.272], [5.243, 3.028, 24.51], [7.038, 8.577, 20.401], [3.494, 4.324, 24.14], [1.851, 0.607, 19.293], [1.744, 3.029, 24.512], [6.995, 9.575, 24.138], [10.494, 0.545, 22.752], [6.994, 3.074, 22.556], [1.515, 4.421, 20.118], [5.246, 8.28, 24.508], [5.244, 10.72, 24.562], [8.851, 9.676, 20.314], [3.492, 3.073, 22.555], [1.914, 6.068, 18.832], [3.494, 9.574, 24.138], [8.691, 1.894, 20.809], [6.992, 4.324, 24.14], [10.395, 3.15, 20.393], [3.561, 9.942, 18.908], [9.824, 4.198, 18.433], [3.494, 0.546, 22.748], [0.601, 9.476, 18.757], [8.742, 6.91, 23.038], [10.497, 8.325, 22.551], [6.806, 9.904, 18.752], [1.771, 9.745, 20.831], [10.494, 9.572, 24.139], [5.301, 9.705, 20.762], [3.495, 5.797, 22.751], [10.423, 6.87, 18.892], [5.24, 1.951, 20.916], [1.744, 6.91, 23.036], [1.673, 1.993, 20.9], [10.487, 1.648, 18.908], [5.352, 1.144, 17.212], [8.744, 8.279, 24.509], [8.744, 10.721, 24.567], [6.924, 3.352, 20.514], [6.323, 7.076, 14.277], [3.402, 6.082, 15.305], [10.495, 3.072, 22.558], [8.543, 0.645, 18.92], [10.556, 8.387, 20.415], [3.388, 3.432, 20.36], [3.443, 1.971, 19.023], [5.245, 1.661, 23.037], [3.495, 8.324, 22.553], [1.744, 5.47, 24.563], [5.244, 5.47, 24.564], [5.246, 5.96, 19.184], [1.744, 1.66, 23.039], [8.745, 3.03, 24.512], [5.484, 7.152, 20.858], [7.198, 7.226, 18.798], [8.74, 5.47, 24.566], [6.992, 5.796, 22.75], [1.663, 7.134, 20.833], [6.998, 8.325, 22.552], [1.744, 8.279, 24.507], [6.996, 0.548, 22.75], [1.745, 10.72, 24.565], [3.51, 8.665, 20.534], [10.493, 4.324, 24.142], [2.049, 4.171, 14.242], [3.554, 7.142, 19.317], [8.749, 7.169, 20.888], [8.746, 1.662, 23.041], [10.492, 5.797, 22.752], [3.771, 0.549, 15.763], [6.898, 1.976, 19.014], [0.414, 9.511, 16.713], [5.174, 4.469, 20.669], [8.969, 9.815, 17.282], [4.08, 3.638, 12.62], [9.745, 6.332, 10.708], [8.38, 0.444, 13.617], [9.645, 3.871, 15.028], [6.941, 4.665, 18.861], [6.552, 2.911, 16.858], [3.599, 4.762, 18.717], [9.779, 4.95, 12.514], [8.482, 2.144, 17.129], [6.387, 3.597, 11.3], [8.018, 4.841, 14.29], [4.15, 2.8, 15.215], [2.288, 7.385, 17.195], [1.3, 4.936, 16.688], [9.995, 8.882, 14.323], [10.38, 3.108, 16.776], [5.103, 8.027, 13.121], [6.855, 8.316, 16.513]]}, "run_times": ["melt and quench of 2 cells with the learned potential PET-MAD, 64 runs (167 atoms): 2,121 to 5,614 s each on 4 vCPUs (AMD EPYC, Intel Xeon).", "r²SCAN relaxation, 128 runs (167 atoms): 525 to 2,650 s each on 16 vCPUs (AMD EPYC, Intel Xeon).", "HSE06 single point, 4 runs (167 atoms): 605 to 1,013 s each on 16 vCPUs (AMD EPYC)."]}